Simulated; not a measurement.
{"formula": "V3Ge", "space_group": "Pm-3n", "property": "relaxed structure and ground state", "method": {"name": "MS2", "program": "VASP 6.6.1", "in_general": "The crystal is relaxed with density functional theory in VASP, a plane-wave PAW code, using MS2, a meta-GGA functional, with spin. DFT starts from a learned potential's guess (PET-MAD or PET-OMat) where that lies near the starting structure, and from the starting structure too where the guess goes far. A few collinear magnetic orders are tried wherever a moment survives, and the relaxation keeps the starting symmetry unless such an order lowers it. All this is at 0 K, for perfectly ordered crystals, without zero-point energy, spin–orbit coupling, a Hubbard U or long-range dispersion forces. VASP gives the energies, forces and stresses, and our own optimiser moves the atoms and the cell, with the stress corrected for the finite cutoff. In our tests, runs on one structure settled in states up to 0.17 eV per atom apart, and volumes were up to 8% too small.", "caveats": ["In our tests on magnetic metals, MS2's runs in VASP on one structure settled in states up to 0.17 eV per atom apart."]}, "caution": "Some of these results are doubtful; see the notes after them.", "structure": {"cell": {"a": 4.719}, "sites": [["V", "6c", 0.25, 0, 0.5], ["Ge", "2a", 0, 0, 0]], "relaxed_in": "MS2", "starting_structure": "a measured one from the Crystallography Open Database", "before_relaxation": {"space_group": "Pm-3n", "cell": {"a": 4.775}, "sites": [["V", "6c", 0.25, 0, 0.5], ["Ge", "2a", 0, 0, 0]]}}, "values": {"volume_Å3_per_atom": 13.14, "density_g_per_cm3": 7.12, "formation_energy_eV_per_atom": -0.406, "band_gap_eV": 0.0, "magnetic_order": "ferromagnetic", "net_spin_moment_μB_per_formula_unit": 0.49, "largest_atomic_spin_moment_μB": 0.12}, "measured": ["Measured at an unlisted temperature: a = 4.775 Å (Soviet Physics - Solid State (New York) 20, 2090, 1978; COD 1538974). The relaxed volume is 3.5% smaller."], "notes_on_the_results": {"notes": ["Relaxed V₃Ge: space group Pm-3n, 8 atoms in the primitive cell, 13.14 Å³ per atom, 7.12 g/cm³", "Neighbours: V has 10 V (2 at 2.36 and 8 at 2.89 Å) and 4 Ge at 2.64 Å. Ge has 12 V at 2.64 Å [icosahedron].", "Formation energy: −0.406 eV per atom, from bcc V (space group Im-3m) and Ge (space group Fd-3m).", "Magnetism: undecided, since the lowest states are too close to rank with confidence. One has opposed spins and no net moment, and the results here are for another, which is ferromagnetic, with a net moment of 0.49 μB per formula unit (μ₀M = 0.108 T). The moments within atomic spheres, whose radii are about 0.4 of each atom's shortest bond and so grow with it, are V 0.12 μB. DFT often gives a metal weak moments that the real one lacks, so these may not be real.", "No state is clearly lower than this one, of those found from ten collinear starts. On the structure relaxed from parallel spins, rougher runs with fewer k-points give the states these energies in meV per V, by the share of V–V pairs that are opposed: parallel, 0; all at 2.36 Å, +1.9; no moments, +2.3. With the full k-points, and relaxed only where that promised a gain, the best other state lies 1.3 meV per V higher. One rougher run, whose opposed spins are slight within the atomic spheres, ended 2.3 meV per V above parallel spins, and isn't counted among the other states.", "Band gap (MS2): none, so it is a metal. The density of states at the Fermi level, averaged over about 0.1 eV, is 1.32 per eV per atom. Its spin polarisation is 32%, in favour of the minority spin."]}, "run_times": {"this_calculation": ["VASP, MS2 single point, 11 runs: from 2.5 min (8 atoms, 54 k-points, spin-polarised, light settings) to 71 min (16 atoms, 128 k-points, spin-polarised, light settings) on 4 vCPUs, summing to 2.8 h.", "VASP, MS2 single point, 4 runs (16 atoms, spin-polarised): from 16 min (128 k-points, light settings) to 25 min (250 k-points) on 16 vCPUs (AMD EPYC), summing to 81 min.", "The learned potential PET-OMat, finite-difference Hessian to precondition DFT's relaxation (8 atoms): 9 s on 4 vCPUs (Intel Xeon).", "VASP, MS2 relaxation (8 atoms, 256 k-points, spin-polarised, 3 steps): 7.9 min on 16 vCPUs (AMD EPYC).", "VASP, MS2 single point with band energies (8 atoms, 500 k-points, bands at 72 k-points, spin-polarised): 6.7 min on 16 vCPUs (AMD EPYC).", "Together these used 37 vCPU-hours."]}}